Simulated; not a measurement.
{"formula": "Zr6MnSe2", "space_group": "P-62m", "property": "surface energy and work function", "of": {"face": "(1 0 -1 0)", "termination": "Zr, with Se at 0.55 Å, Zr at 1.10 Å and Zr2Mn at 2.71 Å beneath it as cut"}, "method": {"name": "r²SCAN on a slab", "program": "dft", "known_error": "In our r²SCAN tests on four faces of Fe and Ni, work functions were 0.25 to 1.0 eV too low, and Fe's mean surface energy matched measurement; other magnets' are untested."}, "notes": ["The slab was started in the crystal's magnetic order, and no other was tried at the face.", "The surface stress is rough: in our test on one face of a metal, it went from 0.8 to 1.9 N/m with the mesh and the thickness.", "The moments are sizes, for each element's outermost atoms, however deep those lie. Each is within a sphere whose radius is about 0.4 of its atom's shortest bond, so a change in that bond at the face changes the value by that alone.", "The cut breaks 21.9 Zr–Se (2.87 to 2.90 Å) and 14.6 Zr–Zr (3.10 Å) bonds per nm², for the two new faces together.", "The slab is bare and stoichiometric. A learned potential (PET-OMat) chose its cut and starting positions, from which r²SCAN relaxed it. A reconstruction may have been missed, and no other thickness was tried.", "The remaining notes are on the crystal's structure and ground state.", "r²SCAN can give a metal moments that are too large, or that the real one lacks, and can choose the wrong order."], "structure": {"cell": {"a": 7.495, "c": 3.649}, "sites": [["Zr", "3f", 0.4174, 0, 0], ["Zr", "3g", 0.7523, 0, 0.5], ["Mn", "1a", 0, 0, 0], ["Se", "2d", "1/3", "2/3", 0.5]], "relaxed_in": "r²SCAN", "starting_structure": "a calculated one from the Alexandria database", "slab": {"atoms": 18, "thickness_A": 13.0, "surface_cell": {"a": 3.65, "b": 7.49, "gamma": 90.0}}}, "values": {"surface_energy_J_per_m2": 1.09, "work_function_eV": 3.38, "tensile_surface_stress_averaged_over_directions_N_per_m": 0.7, "outer_atoms_move_out_from_slab_middle_A": {"Zr": -0.32}, "moment_within_spheres_of_topmost_atoms_μB": {"Mn": 2.49}, "their_moment_within_spheres_in_the_crystal_μB": {"Mn": 2.47}}, "ground_state": {"method": "r²SCAN", "program": "dft", "energy_above_hull_meV_per_atom": 46, "magnetic_order": "ferromagnetic"}, "run_times": {"this_property": ["The learned potential PET-OMat, first guess at the structure, which DFT may not use (9 atoms): 11 s on 4 vCPUs (AMD EPYC).", "The learned potential PET-OMat, screening and relaxations of candidate slabs, 3 runs (at most 96 atoms): from 50 s (1 face) to 4.1 min (9 faces) on 16 vCPUs, summing to 6.0 min.", "r²SCAN relaxation in a fixed cell, 3 runs (spin-polarised, cell with vacuum): from 86 s (27 atoms, 30 k-points, 5 steps) to 3.7 min (27 atoms, 25 k-points, 7 steps) on 16 vCPUs, summing to 6.9 min.", "r²SCAN single point, 6 runs (spin-polarised): from 47 s (9 atoms, 1,152 k-points) to 3.4 min (27 atoms, 75 k-points, cell with vacuum) on 16 vCPUs (Intel Xeon), summing to 11 min.", "Together these used 6.3 vCPU-hours.", "These runs were for 3 cuts of its faces together."]}}